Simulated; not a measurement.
{"property": "binding energies and charge levels of a defect pair", "host": "zinc-blende GaP", "formula": "GaP", "space_group": "F-43m", "defect": "Si on a site of Ga next to a vacancy of P", "symbol": "Si_Ga–v_P", "method": "The defects' values and the gaps are calculated by DFT, and not measured. The main ones are the hybrid HSE06's, with r²SCAN's beside them where those were obtained. The program is the DFT code, a plane-wave PAW code, at 420 eV, with one mean-value k-point in each supercell. In every functional the cell is held at r²SCAN's lattice, and the host's sites and the distances between them are r²SCAN's. At each charge r²SCAN relaxed many starts in the small cell (sites, bonds made or broken, spins and random moves), and the best of those in the main cell. HSE06 then relaxed the best few at the charges that might be stable, with further starts where a carrier might settle on one atom. In the main cell the lowest states' energies add r²SCAN's change from that k-point to a 2×2×2 mesh. Charged cells have Kumagai and Oba's correction (Phys. Rev. B 89, 195205), by our own code, with the static permittivity. Band edges are the perfect crystal's in the same functional, a hybrid's from a coarse mesh plus r²SCAN's change to a fine one, and they aren't shifted to the measured gap. As a check of the size, r²SCAN's lowest structures were relaxed again in the large cell. There is no spin–orbit coupling, dispersion term or vibrational energy. Each run's spin is collinear and fixed. Open shells with no net spin were tried only on dangling bonds in a covalent crystal, or where some moments had turned over by themselves. Holes on separate anions were mostly tried only with parallel spins, so their net spin is undecided.", "known_error": "Against 60 measured levels of pairs, most of them in Si and none a deep one in an oxide, this method's HSE06 missed by 0.09 eV on average and by at most 0.42, so close levels or spins may be in the wrong order, and 14 of the 60 came out metastable or at or beyond a band's edge. Against 18 measured binding energies HSE06 missed by 0.21 eV on average and by at most 0.74, nearly always binding too strongly. Other functionals' values weren't checked against measurements. Levels in wide-gap oxides and nitrides are probably less sure, since they move with the share of exact exchange. The large cell moved about 95% of r²SCAN's levels and bindings by 0.09 eV or less, though it tends to move a layered host's further. Searching 61 defects again, with three times the random moves, found a lower state in HSE06 for 5 of them, by 0.2 to 0.5 eV, and at 7 of 183 stable charges.", "definitions": "The two parts are nearest neighbours of their kinds of site, and an interstitial lies beside its partner or on an atom beside it. A binding energy is the separate parts' energy less the pair's, so it's positive where they attract. At a fixed charge the parts share it in the cheapest way that their counted states allow, which may leave a hole (h⁺) or an electron (e⁻) to the crystal. At a given Fermi level each has its own stable charge, and electrons come and go at that level. A neutral defect is the lowest of its neutral state and its charged ones with their carriers given to the crystal, at the band's edge or self-trapped. Each charge has the lowest sites, shape and spin that were found for it, so a level may join states on unlike sites. Levels are thermodynamic. Stable charges, structures and unlabelled values are HSE06's. A level at or just beyond an edge is of a localised state, and may lie inside the real gap, above all where HSE06's is too narrow. Another functional's values are for the same charges, from its own valence band, and may lie outside its own gap. They're left out where no such state was obtained in it, or its lowest isn't counted. A state isn't counted if a carrier has over 30% of its weight spread on the far half of the atoms, so shallow, hydrogen-like levels are missing, and such a donor or acceptor shows as charged across the gap. Nor is one in which the host breaks down at an extreme charge, by joining its anions with more holes than the parts bring or by further atoms leaving their sites, though most that have a milder charge's shape do count, as do most pairs with v_O at +2. Such states weren't searched in full. A state's energy is its cell's less the perfect cell's, with its electrons exchanged at the valence band's top and no reservoir for its atoms. Its nearest atoms are in Å from its middle. An atom's moment is the spin in its share of the cell, which can be a neighbour's dangling bond's. A small v is a vacancy.", "notes_with_values_in_HSE06_unless_they_name_another_method": ["Some of these results are doubtful; see the notes after them."], "band_gap_eV": {"HSE06": 2.24, "r2SCAN": 1.84}, "binding_energies": {"at_fixed_charge": [{"reaction": "Si_Ga(+1) + v_P(+1) → Si_Ga–v_P(+2)", "binding_eV": {"HSE06": -0.26, "r2SCAN": -0.23, "r2SCAN_in_the_large_cell": -0.24}}, {"reaction": "Si_Ga(+1) + v_P(-1) → Si_Ga–v_P(0)", "binding_eV": {"HSE06": 0.37, "r2SCAN": 0.38, "r2SCAN_in_the_large_cell": 0.38}}, {"reaction": "Si_Ga(+1) + v_P(-2) → Si_Ga–v_P(-1)", "binding_eV": {"HSE06": 0.99, "r2SCAN": 0.95, "r2SCAN_in_the_large_cell": 0.96}}], "by_fermi_level_in_HSE06": [{"fermi_level": "the valence band's top", "reaction": "Si_Ga(+1) + v_P(+3) + 2 e⁻ → Si_Ga–v_P(+2)", "binding_eV": {"HSE06": -0.6}}, {"fermi_level": "mid-gap", "reaction": "Si_Ga(+1) + v_P(+1) + 2 e⁻ → Si_Ga–v_P(0)", "binding_eV": {"HSE06": 0.31}}, {"fermi_level": "the conduction band's bottom", "reaction": "Si_Ga(+1) + v_P(-3) → Si_Ga–v_P(-1) + e⁻", "doubt": "Undecided, since in HSE06 it would move by +0.9 eV with the rearranged states that aren't counted.", "binding_eV": {"HSE06": 0.79}}], "between_neutral_defects_in_HSE06": {"binding_eV": {"HSE06": 1.62}, "with_their_carriers_in_the_crystal": ["Si_Ga(+1)"]}}, "stable_charges_in_HSE06": [2, 0, -1], "charge_transition_levels": [{"transition": "(+2/0)", "above_valence_band_eV": {"HSE06": 0.83, "r2SCAN": 0.57, "r2SCAN_in_the_large_cell": 0.55}, "below_conduction_band_in_HSE06_eV": 1.41}, {"transition": "(0/-1)", "above_valence_band_eV": {"HSE06": 1.5, "r2SCAN": 1.18, "r2SCAN_in_the_large_cell": 1.18}, "below_conduction_band_in_HSE06_eV": 0.74}], "levels_of_metastable_charges_between": [{"transition": "(+2/+1)", "above_valence_band_eV": {"HSE06": 0.92, "r2SCAN": 0.59}, "below_conduction_band_in_HSE06_eV": 1.32}, {"transition": "(+1/0)", "above_valence_band_eV": {"HSE06": 0.75, "r2SCAN": 0.54}, "below_conduction_band_in_HSE06_eV": 1.49}], "parts_alone": {"Si_Ga": {"stable_charges_in_HSE06": [1], "charge_transition_levels": []}, "v_P": {"stable_charges_in_HSE06": [3, 1, -1, -3], "charge_transition_levels": [{"transition": "(+3/+1)", "above_valence_band_eV": {"HSE06": 0.17, "r2SCAN": -0.11, "r2SCAN_in_the_large_cell": -0.11}, "below_conduction_band_in_HSE06_eV": 2.07}, {"transition": "(+1/-1)", "above_valence_band_eV": {"HSE06": 1.15, "r2SCAN": 0.87, "r2SCAN_in_the_large_cell": 0.87}, "below_conduction_band_in_HSE06_eV": 1.09}, {"transition": "(-1/-3)", "above_valence_band_eV": {"HSE06": 2.08, "r2SCAN": 1.74, "r2SCAN_in_the_large_cell": 1.75}, "below_conduction_band_in_HSE06_eV": 0.16}], "levels_of_metastable_charges_between": [{"transition": "(+3/+2)", "above_valence_band_eV": {"HSE06": 0.25, "r2SCAN": -0.07, "r2SCAN_in_the_large_cell": -0.06}, "below_conduction_band_in_HSE06_eV": 1.98}, {"transition": "(+2/+1)", "above_valence_band_eV": {"HSE06": 0.09, "r2SCAN": -0.16, "r2SCAN_in_the_large_cell": -0.16}, "below_conduction_band_in_HSE06_eV": 2.15}, {"transition": "(+1/0)", "above_valence_band_eV": {"HSE06": 1.31, "r2SCAN": 0.98, "r2SCAN_in_the_large_cell": 0.97}, "below_conduction_band_in_HSE06_eV": 0.93}, {"transition": "(0/-1)", "above_valence_band_eV": {"HSE06": 1.0, "r2SCAN": 0.77, "r2SCAN_in_the_large_cell": 0.76}, "below_conduction_band_in_HSE06_eV": 1.24}, {"transition": "(-1/-2)", "above_valence_band_eV": {"HSE06": 2.12, "r2SCAN": 1.75, "r2SCAN_in_the_large_cell": 1.76}, "below_conduction_band_in_HSE06_eV": 0.12}, {"transition": "(-2/-3)", "above_valence_band_eV": {"HSE06": 2.04, "r2SCAN": 1.73, "r2SCAN_in_the_large_cell": 1.73}, "below_conduction_band_in_HSE06_eV": 0.2}]}}, "states": [{"method": "HSE06, with r²SCAN's change to the finer mesh in its energy", "charge": 4, "stable_for_fermi_levels_eV": null, "net_spin_μB": 0, "structure": "One Si lies 0.57 Å from a 4-fold site of Ga, with 3 P at 2.19 Å. A 4-fold site of P is empty, 2.93 Å from the Si.", "energy_eV": {"HSE06": 3907.004}, "of_which_Kumagai_Oba_correction_eV": 1.385}, {"method": "HSE06, with r²SCAN's change to the finer mesh in its energy", "charge": 3, "stable_for_fermi_levels_eV": null, "net_spin_μB": 1, "structure": "One Si lies on a 4-fold site of Ga, with 3 P at 2.26 Å. A 4-fold site of P is empty, 2.49 Å from the Si. Its largest moments, in μB, are 0.54 on Si.", "energy_eV": {"HSE06": 3906.444}, "of_which_Kumagai_Oba_correction_eV": 0.732}, {"method": "HSE06, with r²SCAN's change to the finer mesh in its energy", "charge": 2, "stable_for_fermi_levels_eV": [0.0, 0.83], "net_spin_μB": 0, "structure": "One Si lies on a 4-fold site of Ga, with 3 P at 2.33 Å. A 4-fold site of P is empty, 2.09 Å from the Si.", "energy_eV": {"HSE06": 3906.07}, "of_which_Kumagai_Oba_correction_eV": 0.279, "nearest_atoms": ["Si 0.60 0.60 -0.60", "P -0.51 2.05 -2.05", "P 2.05 2.05 0.51", "P 2.05 -0.51 -2.05", "Ga -2.15 -2.15 -0.97", "Ga -2.15 0.97 2.15", "Ga 0.99 -2.17 2.17"]}, {"method": "HSE06, with r²SCAN's change to the finer mesh in its energy", "charge": 1, "stable_for_fermi_levels_eV": null, "net_spin_μB": 1, "structure": "One Si lies on a 4-fold site of Ga, with 3 P at 2.29 Å. A 4-fold site of P is empty, 2.32 Å from the Si. Its largest moments, in μB, are 0.38 on Si.", "energy_eV": {"HSE06": 3906.986}, "of_which_Kumagai_Oba_correction_eV": 0.04}, {"method": "HSE06, with r²SCAN's change to the finer mesh in its energy", "charge": 0, "stable_for_fermi_levels_eV": [0.83, 1.5], "net_spin_μB": 0, "structure": "One Si lies on a 4-fold site of Ga, with 3 P at 2.32 to 2.35 Å. A 4-fold site of P is empty, 2.18 Å from the Si. Of the host's other atoms, these have drawn together: Ga–Ga from 3.85 to 2.77 Å.", "energy_eV": {"HSE06": 3907.734}, "of_which_Kumagai_Oba_correction_eV": 0, "nearest_atoms": ["Si 0.65 -0.61 0.61", "Ga -2.02 -0.32 -1.63", "Ga -2.02 1.63 0.33", "P 2.07 -2.08 -0.50", "P 2.07 0.50 2.08", "P -0.53 -2.05 2.05", "Ga 0.89 2.16 -2.16"], "next_state_found": {"method": "HSE06, with r²SCAN's change to the finer mesh in its energy", "higher_by_eV": {"HSE06": 0.13}, "net_spin_μB": 0, "structure": "One Si lies on a 4-fold site of Ga, with 3 P at 2.32 to 2.33 Å. A 4-fold site of P is empty, 2.21 Å from the Si."}}, {"method": "HSE06, with r²SCAN's change to the finer mesh in its energy", "charge": -1, "stable_for_fermi_levels_eV": [1.5, 2.24], "net_spin_μB": 1, "structure": "One Si lies on a 4-fold site of Ga, with 3 P at 2.32 to 2.36 Å. A 4-fold site of P is empty, 2.15 Å from the Si. Of the host's other atoms, these have drawn together: Ga–Ga from 3.85 to 2.69 Å. Its largest moments, in μB, are 0.40 on Ga.", "energy_eV": {"HSE06": 3909.229}, "of_which_Kumagai_Oba_correction_eV": 0.161, "nearest_atoms": ["Si -0.62 0.64 0.60", "Ga -0.27 -1.97 -1.57", "Ga 1.62 -2.02 0.35", "Ga 1.84 0.61 -1.88", "P -2.07 2.08 -0.49", "P 0.50 2.06 2.07", "P -2.05 -0.52 2.07"], "next_state_found": {"method": "HSE06, with r²SCAN's change to the finer mesh in its energy", "higher_by_eV": {"HSE06": 0.09}, "net_spin_μB": 1, "structure": "One Ga lies between the sites, with 1 Si at 2.66 Å, 3 P at 2.68 to 2.92 Å and 2 Ga at 2.71 to 2.77 Å. One Si lies on a 4-fold site of Ga, with 3 P at 2.29 to 2.36 Å and 1 Ga at 2.66 Å. A 4-fold site of P is empty, 1.10 Å from the Ga and 2.28 Å from the Si. A 4-fold site of Ga is empty, 1.27 Å from the Ga and 3.65 Å from the Si. The two empty sites are 2.36 Å apart. Those two atoms are 2.66 Å apart. Its largest moments, in μB, are 0.21 on Ga, 0.17 on Ga and 0.11 on Ga."}}], "search": {"charges_tried": [-2, -1, 0, 1, 2, 3, 4, 5, 6], "r2SCAN_relaxations_in_the_small_cell": 353, "r2SCAN_relaxations_in_the_main_cell": 87, "HSE06_relaxations": 21}, "host_crystal": {"lattice": "relaxed in r²SCAN", "primitive_cell_Å": ["2.7255 -2.7255 0.0000", "-2.7255 0.0000 -2.7255", "2.7255 2.7255 0.0000"], "atoms_Å": ["Ga 0.0000 0.0000 0.0000", "P 1.3628 -1.3628 -1.3627"], "static_permittivity_in_r2SCAN_xx_yy_zz": [11.4, 11.4, 11.4], "supercells": {"small": {"atoms": 64, "nearest_image_Å": 10.9}, "main": {"atoms": 216, "nearest_image_Å": 16.4, "matrix": [[-3, -6, -3], [-3, 0, 3], [-3, 0, -3]], "k_point": [0.23, -0.23, -0.25]}, "large": {"atoms": 512, "nearest_image_Å": 21.8}}}, "notes_on_the_results": {"notes_with_values_in_HSE06_unless_they_name_another_method": ["In HSE06, for Fermi levels from 1.41 to 2.24 eV, the atoms of Si_Ga–v_P are lowest at the charge -2, by up to 0.92 eV, with an atom on or near another's site. That is taken as another defect and isn't counted, so the charges that are given as stable there are only metastable. There: One Ga lies on a 4-fold site of P, with 2 Ga at 2.41 Å and 1 Si at 2.42 Å. One Si lies on a 4-fold site of Ga, with 3 P at 2.28 to 2.32 Å and 1 Ga at 2.42 Å. A 4-fold site of Ga is empty, 2.17 Å from the Ga and 3.81 Å from the Si. Those two atoms are 2.42 Å apart.", "No state of Si_Ga–v_P(-2) was found, as each relaxation that ended had changed it into other defects or distorted the whole cell.", "v_P(-3) is metastable: in r²SCAN the same atoms are 0.50 eV lower as another defect, which isn't counted and wasn't itself searched. There: One Ga lies on a 4-fold site of P, with 3 Ga at 2.39 Å. A 4-fold site of Ga is empty, 2.23 Å from the Ga.", "In r²SCAN, at some Fermi levels, the atoms of v_P are lower as another defect of charge -3, which isn't counted. There: One Ga lies on a 4-fold site of P, with 3 Ga at 2.39 Å. A 4-fold site of Ga is empty, 2.23 Å from the Ga.", "The search of v_P(-3) was cut short, or few of its relaxations ended as this defect, so a lower state may be missing."]}, "run_times": ["search of many r²SCAN relaxations, four at a time, in the small cell, 14 runs (63 to 64 atoms): 485 to 1,432 s each on 16 vCPUs (AMD EPYC).", "r²SCAN relaxation, in the main cell, 89 runs: 4 to 13 s each on one H100.", "HSE06 band edges, in the primitive cell (2 atoms): 6 s on 32 vCPUs (AMD EPYC).", "r²SCAN band edges, in the primitive cell, 2 runs (2 atoms): 5 to 24 s each on 32 vCPUs (AMD EPYC).", "HSE06 relaxation, in the main cell, 22 runs: 10 to 38 s each on one H100.", "r²SCAN single point, in the main cell on 2×2×2 k-points, 22 runs: 7 to 13 s each on one H100.", "r²SCAN single point, in the main cell, 10 runs: 4 to 6 s each on one H100.", "r²SCAN relaxation, in the large cell, 5 runs: 11 to 30 s each on one H100."]}